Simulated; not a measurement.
{"subject": "A step of wet etching: the Si–B bond of SiH₂(OH)–BH₃⁻, attacked in water by H₂O₂ with F⁻, as an oxidant, with 3 further water molecules", "context": "The cluster is a free molecule that stands for one site of boron-doped silicon, with no lattice to hold it. The etchant is met in buffered HF with H₂O₂. Clusters and etchants are crossed systematically, so this needn't be a workable etch, and one step's rate isn't a film's etch rate.", "cluster_smiles": "O[SiH2:1][BH3-:2]", "etchant_smiles": "[OH:3][OH:4].[F-]", "numbered_atoms": "1 is the centre, 2 leaves it, and 3 or an atom like it attacks, and parts from 4. Protons on N, O, S and halogens are free to move, so the names are of the starting forms.", "total_charge": -2, "method": {"search": "A learned potential (OrbMol-v2), with a correction for the solvent that we fitted to DFT, searched at random for the complexes, intermediates and saddles, with protons passing directly or by way of the other molecules. It kept only paths on which the named etchant breaks the named bond, though a water may bind the centre too, and which leave the cluster's other bonds whole. So an attack by another of the molecules, on another bond or on a capping group may be faster. Most of that search ran on a quicker network that we taught to copy the potential, which then refined the lowest. A further search sought only a 1,2-shift, in which the oxidant's O binds one end of the bond, and the other end moves on to it as the oxidant splits. All structures are closed shells, so no path by way of radicals, or of the solid's own electrons and holes, was searched.", "structures_and_vibrations": "B3LYP-D4 in PySCF, in a C-PCM continuum of water with SMD's radii (but at least 2 Å for metals), then converged the lowest candidates, followed each saddle downhill to both its ends by relaxations in short steps, and gave the vibrations, by differences of its forces. Its basis is def2-SVP on H to F, and def2-TZVP on heavier atoms without the main groups' f functions, with diffuse functions on N, chalcogens and halogens. Every structure, vibration and energy here is from DFT or beyond. ", "energies": "Final energies are single points by PySCF, in the def2-TZVPD basis with density fitting, in SMD's continuum of water at 25 °C, with SMD18's radii for Br and I and at least 2 Å for each metal. Elements past Kr have def2's scalar-relativistic core potentials, and there is no other relativity, no spin–orbit coupling and no counterpoise correction. The second continuum is C-PCM, with 1.2 times the van der Waals radii (1.32 Å for H, and at least 2.4 Å for metals) and no surface tensions. The values in a vacuum are on the same structures. There most ions with two or more negative charges don't bind their last electrons, which only the basis holds in. CCSD(T) is a composite estimate of its basis limit in a vacuum, with ωB97M-V's solvation energy added: Hartree–Fock in quadruple zeta, MP2's correlation extrapolated from triple and quadruple zeta (both by PySCF), and Psi4's DLPNO-CCSD(T) less its local MP2 in triple zeta, with its normal cut-offs, but for a tight one on pairs and looser ones on triples. The bases are jun-cc-pV(n+d)Z for H, B to F and Al to Cl, cc-pwCVnZ for the d block, and aug-cc-pwCVnZ less its highest diffuse shell for the heavier p block, with core potentials from Cu on. The d block's outer cores and the heavier p block's d shells are correlated, and other cores are frozen. On 14 small reactions of ours, the local approximation was 0.014 eV (0.6% of their mean size) from canonical CCSD(T) on average, and at most 0.04 eV (3%), and bound every complex a little too weakly.", "charges_and_bond_orders": "Charges, Wiberg's bond orders (both in intrinsic atomic orbitals) and frontier levels are ωB97M-V's in SMD. Atoms are numbered by their lines in that point's own structure, and angles are in degrees.", "free_energies": "A free energy adds to each method's energy the zero-point and thermal terms of a rigid rotor and harmonic oscillator, with Grimme's free-rotor entropy for soft modes, at 1 mol/L. Each state is the lowest arrangement that was found for it, with no symmetry number or entropy of conformers, so values are for one bond. Changes of conformer and of hydrogen bonds, the moves of protons away from an intermediate's centre or within the reactants' and products' complexes, and a metal's uptake of water are all taken to be fast.", "barriers_and_rates": "The barrier is the largest rise in free energy along the path, from the separate reactants, their complex, or any intermediate that is reached before that rise's top. B3LYP-D4, with estimated thermal terms, judges which minima off the path are so reached. But where such a minimum seemed deep enough to raise the barrier, and its way in lay within about 30 kJ/mol of that top, ωB97M-V at 25 °C settles it for all methods. Every method's barrier is along the path that is lowest by ωB97M-V, which needn't be its own lowest. Rates are Eyring's, with no tunnelling or recrossing. The continuum is that of pure water at 25 °C at every temperature, which is a rough stand-in for a hot or concentrated bath, and its own entropy is counted in the energy. Bringing molecules together costs a gas's entropy here, so a barrier from the separate reactants probably grows too fast with temperature, by roughly 15 kJ/mol in 100 K, and these rates give no reliable activation energy."}, "known_errors": "These calculations missed their check against measurements, in every method. On 31 measured rates of molecules in water, ωB97M-V's barriers are 13 kJ/mol (17%) off on average, which is over a hundredfold in rate. It orders 49 of 53 clearly different pairs of molecules' rates rightly, but its differences are about as far off as the measured ones are large. Against 19 etch rates of Si, Ge and their compounds, each taken as one site's barrier, it's 27 kJ/mol (30%) off, and orders only 16 of 21 clear pairs rightly, so it doesn't predict selectivities. Its 22 activation energies are 30 kJ/mol (51%) too low on average. No molecule tested an oxidation, fluoride's attack on Si, or any bond of Si or Ge but Si–O, and nothing tested HfO₂, ZrO₂, a low-k film or any III–V compound but AlN. In our oxidations by peroxides, ωB97M-V is on average 14 kJ/mol (about 12% of the barrier) above CCSD(T) at 100 highest saddles whose O–O is over 1.7 Å, by up to 49, but on average level with it at 292 shorter ones. So a barrier with a long O–O is probably too high, and its choice between two mechanisms with unlike O–O lengths is unreliable. The products' complex is the lowest oxidised form that was found, which may lie further steps beyond the last saddle. In our own tests, three new searches in place of the one, with an earlier and less thorough way of following them up, moved 102 barriers by 4 kJ/mol (6%) on average, 13 of them by over 10, and by at most 26. Converging and vibrating the structures again in a triple-zeta basis on every atom moved 21 smaller cases' barriers by 1.2 kJ/mol (1.4%) on average, and by at most 4. The forces leave out the grid's response. Adding it, on a finer grid, moved 34 structures' free energies by 0.3 kJ/mol on average (0.4% of a typical barrier), and by at most 3.", "separate_reactants": {"about": "The zero of every level is the cluster alone at 1 mol/L, and the etchant together with its waters at 1 mol/L, each in the continuum. That leaves out the coming together of F⁻ and H₂O₂ from a dilute bath, whose free energy is −6 kJ/mol by ωB97M-V at 1 mol/L, from three waters round each. The etchant's waters are arranged as in a further search, for forms with fewer hydrogen bonds, whose softer vibrations lower the free energy. ", "cluster": {"centre": "Si2", "centre's_charge": 0.96, "centre's_neighbours": [{"atoms": "Si2–B1", "group": "BH₃, which leaves", "length_ang": 1.992, "bond_order": 1.02, "charge": -0.78}, {"atoms": "Si2–O3", "group": "OH", "length_ang": 1.71, "bond_order": 0.7, "charge": -0.94, "hydrogen_bonds_accepted": 0, "angle_from_the_leaving_atom": 115}, {"atoms": "Si2–H7", "group": "H", "length_ang": 1.504, "bond_order": 0.9, "charge": -0.21, "angle_from_the_leaving_atom": 117}, {"atoms": "Si2–H8", "group": "H", "length_ang": 1.509, "bond_order": 0.88, "charge": -0.23, "angle_from_the_leaving_atom": 115}], "highest_filled_eV": -8.628, "lowest_empty_eV": 1.025}, "etchant_with_its_waters": {"molecules": "H₂O₂ + F⁻ + 3 H₂O", "highest_filled_eV": -10.671, "imaginary_modes_counted_as_real_per_cm": ["10i"]}}, "mechanism": "oxidation in one step", "lowest_path_found": [{"point": "the reactants' complex", "molecules": "BSiH₆O⁻ + H₂O₂ + F⁻ + 3 H₂O", "free_energy_at_25_C_kJ_per_mol": {"ωB97M-V": 40.7, "PBE0-D3(BJ)": 33.7, "r²SCAN-D4": 29.3, "LC-ωPBE-D3(BJ)": 45.0, "CCSD(T)": 44.8, "ωB97M-V in C-PCM": 31.1}, "energy_without_thermal_terms_by_ωB97M-V_kJ_per_mol": -42.2, "centre": "Si2", "centre's_charge": 0.94, "centre's_neighbours": [{"atoms": "Si2–B3", "group": "BH₃, which leaves", "length_ang": 1.996, "bond_order": 1.02, "charge": -0.77}, {"atoms": "Si2–O1", "group": "OH", "length_ang": 1.707, "bond_order": 0.69, "charge": -0.9, "hydrogen_bonds_accepted": 1, "angle_from_the_leaving_atom": 116}, {"atoms": "Si2–H11", "group": "H", "length_ang": 1.503, "bond_order": 0.91, "charge": -0.2, "angle_from_the_leaving_atom": 117}, {"atoms": "Si2–H12", "group": "H", "length_ang": 1.509, "bond_order": 0.89, "charge": -0.22, "angle_from_the_leaving_atom": 114}]}, {"point": "saddle 1", "what": "Between the two ends of its descents, Si2–O5 forms, B3–O5 forms, Si2–B3 breaks, O4–O5 breaks and H20 moves from F6 to O4.", "unstable_mode_per_cm": "565i", "that_mode_mostly_changes": ["F6–H20", "O4–H20", "O4–O5", "B3–O5"], "free_energy_at_25_C_kJ_per_mol": {"ωB97M-V": 150.0, "PBE0-D3(BJ)": 140.4, "r²SCAN-D4": 108.5, "LC-ωPBE-D3(BJ)": 171.5, "CCSD(T)": 152.4, "ωB97M-V in C-PCM": 148.0}, "energy_without_thermal_terms_by_ωB97M-V_kJ_per_mol": 80.1, "centre": "Si2", "centre's_charge": 0.98, "centre's_neighbours": [{"atoms": "Si2–B3", "group": "BH₃, which leaves", "length_ang": 2.076, "bond_order": 0.86, "charge": -0.77}, {"atoms": "Si2–O1", "group": "OH", "length_ang": 1.809, "bond_order": 0.53, "charge": -0.99, "hydrogen_bonds_accepted": 0, "angle_from_the_leaving_atom": 96}, {"atoms": "Si2–O5", "group": "O(O)", "length_ang": 1.89, "bond_order": 0.43, "charge": -0.52, "hydrogen_bonds_accepted": 1, "angle_from_the_leaving_atom": 81}, {"atoms": "Si2–H11", "group": "H", "length_ang": 1.506, "bond_order": 0.87, "charge": -0.24, "angle_from_the_leaving_atom": 127}, {"atoms": "Si2–H12", "group": "H", "length_ang": 1.509, "bond_order": 0.87, "charge": -0.25, "angle_from_the_leaving_atom": 122}], "other_changing_bonds": [{"atoms": "B3–O5", "length_ang": 2.568, "bond_order": 0.11}, {"atoms": "O4–O5", "length_ang": 1.615, "bond_order": 0.81}, {"atoms": "O4–H20", "length_ang": 1.161, "bond_order": 0.46}, {"atoms": "F6–H20", "length_ang": 1.192, "bond_order": 0.37}]}, {"point": "the products' complex", "molecules": "BSiH₆O₂⁻ + F⁻ + 4 H₂O", "free_energy_at_25_C_kJ_per_mol": {"ωB97M-V": -446.8, "PBE0-D3(BJ)": -433.1, "r²SCAN-D4": -447.9, "LC-ωPBE-D3(BJ)": -433.9, "CCSD(T)": -453.7, "ωB97M-V in C-PCM": -455.0}, "energy_without_thermal_terms_by_ωB97M-V_kJ_per_mol": -534.7, "centre": "Si2", "centre's_charge": 1.39, "centre's_neighbours": [{"atoms": "Si2–B3", "group": "BH₃(O), which leaves", "length_ang": 2.789, "bond_order": 0, "charge": -0.13}, {"atoms": "Si2–O1", "group": "OH", "length_ang": 1.639, "bond_order": 0.81, "charge": -0.96, "hydrogen_bonds_accepted": 0}, {"atoms": "Si2–O5", "group": "O(B)", "length_ang": 1.631, "bond_order": 0.74, "charge": -0.9, "hydrogen_bonds_accepted": 1}, {"atoms": "Si2–H11", "group": "H", "length_ang": 1.489, "bond_order": 0.84, "charge": -0.23}, {"atoms": "Si2–H12", "group": "H", "length_ang": 1.487, "bond_order": 0.86, "charge": -0.22}]}], "barrier": {"at_25_C_kJ_per_mol": {"ωB97M-V": 150.0, "PBE0-D3(BJ)": 140.4, "r²SCAN-D4": 108.5, "LC-ωPBE-D3(BJ)": 171.5, "CCSD(T)": 152.4, "ωB97M-V in C-PCM": 148.0}, "range_over_the_methods_kJ_per_mol": 63.0, "that_range_as_percent_of_ωB97M-V's_barrier": 42, "by_ωB97M-V_it_runs": "from the separate reactants to saddle 1", "its_parts_by_ωB97M-V_kJ_per_mol": {"energy_in_a_vacuum": 338.6, "the_continuum": -258.6, "zero_point_energy": 5.8, "thermal_enthalpy": -8.3, "minus_T_times_entropy": 72.5}, "the_same_rise_by_the_structures'_B3LYP-D4_kJ_per_mol": 141.5}, "rates": [{"celsius": 25, "barrier_by_ωB97M-V_kJ_per_mol": 150.0, "log10_of_the_rate_per_second_with_1_mol_per_L_of_etchant_with_its_parts_together": {"ωB97M-V": -13.5, "PBE0-D3(BJ)": -11.8, "r²SCAN-D4": -6.2, "LC-ωPBE-D3(BJ)": -17.2, "CCSD(T)": -13.9, "ωB97M-V in C-PCM": -13.1}}, {"celsius": 80, "barrier_by_ωB97M-V_kJ_per_mol": 162.4, "log10_of_the_rate_per_second_with_1_mol_per_L_of_etchant_with_its_parts_together": {"ωB97M-V": -11.2, "PBE0-D3(BJ)": -9.7, "r²SCAN-D4": -5.0, "LC-ωPBE-D3(BJ)": -14.3, "CCSD(T)": -11.5, "ωB97M-V in C-PCM": -10.9}}], "net_reaction": {"about": "That bond's reaction with the neutral reagent, between separate molecules in the continuum with no explicit water, each at 1 mol/L but for water, which is pure. The path's own products may differ from these, as by taking up water. Against eight measured equilibria, ωB97M-V's net reactions are 28 kJ/mol (109%) too favourable for the four in which HF replaces a borate's OH, and 6 (47%) off on average for the rest.", "smiles": "OO + [BH3-][SiH2]O >> O + [BH3-]O[SiH2]O", "free_energy_at_25_C_kJ_per_mol": {"ωB97M-V": -477.3, "PBE0-D3(BJ)": -457.5, "r²SCAN-D4": -468.5, "LC-ωPBE-D3(BJ)": -468.9, "CCSD(T)": -489.1, "ωB97M-V in C-PCM": -475.6}, "energy_without_thermal_terms_by_ωB97M-V_kJ_per_mol": -498.0}, "other_saddles_or_held_points": {"about": "These are the structures' own B3LYP-D4 energies, with no thermal terms, above the reactants' complex. None is on the paths above.", "list": [{"between": ["the reactants' complex", "an adduct"], "is_a_saddle": true, "energy_kJ_per_mol": 87.2, "changing_bonds_ang": ["O–H 1.36", "Si–O 2.44", "F–H 1.03"]}, {"between": ["the reactants' complex", "the products' complex"], "is_a_saddle": true, "energy_kJ_per_mol": 101.9, "changing_bonds_ang": ["Si–B 2.09", "Si–O 2.09", "B–O 2.54", "O–O 1.71"]}, {"between": ["the products' complex", "a side reaction's product"], "is_a_saddle": true, "energy_kJ_per_mol": 103.6, "changing_bonds_ang": ["O–Si 2.12", "O–H 1.04", "Si–B 2.10", "B–O 2.50", "O–O 1.78", "F–H 1.41"]}, {"between": ["the products' complex", "an adduct"], "is_a_saddle": true, "energy_kJ_per_mol": 126.0, "changing_bonds_ang": ["Si–B 2.07", "Si–O 1.86", "B–O 2.60", "O–O 1.60", "O–H 1.27", "F–H 1.09"]}]}, "starts_in_the_search": 9783, "doubts": ["With a charge of -2, the continuum's errors are likely to be much larger than usual."], "series": ["SiH₂(OH) bound to a dopant, in which what changes is the group that leaves", "SiH₂(OH)–BH₃⁻ with each etchant"], "structures_ang": {"the separate cluster": ["B 1.036 -0.661 -0.185", "Si -0.645 0.398 -0.329", "O -1.423 0.702 1.164", "H 1.518 -0.784 -1.320", "H 0.787 -1.776 0.290", "H 1.832 -0.053 0.545", "H -1.763 -0.203 -1.136", "H -0.500 1.759 -0.964", "H -0.841 0.617 1.934"], "the reactants' complex": ["O 0.678 0.149 1.504", "Si 0.124 -1.391 1.990", "B -0.367 -2.649 0.521", "O -0.956 2.122 0.912", "O -2.167 1.420 0.558", "F 0.733 0.792 -2.546", "O 0.175 3.146 -1.470", "O 2.318 0.129 -0.649", "O -1.455 -0.094 -1.508", "H 1.293 0.142 0.722", "H -0.970 -1.016 2.950", "H 1.201 -1.914 2.909", "H -1.417 -2.298 -0.032", "H -0.546 -3.766 1.025", "H 0.555 -2.703 -0.302", "H -0.337 1.379 1.199", "H -1.902 0.897 -0.259", "H -0.230 2.851 -0.627", "H 0.406 2.296 -1.924", "H 1.730 0.394 -1.421", "H 2.981 0.831 -0.581", "H -1.247 -0.929 -1.046", "H -0.597 0.212 -1.925"], "saddle 1": ["O -2.890 -2.181 1.557", "Si -1.845 -0.833 0.955", "B -0.872 -0.484 2.755", "O -0.648 0.918 -1.164", "O -0.623 0.496 0.394", "F 0.663 2.864 -1.313", "O 1.247 -0.707 -2.182", "O 1.842 -0.615 0.508", "O 2.544 1.690 -2.790", "H -3.239 -1.983 2.438", "H -1.369 -1.720 -0.165", "H -2.995 0.025 0.487", "H -0.139 0.499 2.892", "H -1.822 -0.402 3.550", "H -0.226 -1.521 2.962", "H 1.878 2.214 -2.277", "H 1.797 -1.381 1.100", "H 1.595 -0.863 -1.273", "H -0.052 0.226 -1.578", "H -0.018 1.892 -1.207", "H 0.937 -0.199 0.563", "H 2.462 2.002 -3.704", "H 1.773 0.061 -2.506"], "the products' complex": ["O 1.670 1.769 0.431", "Si 1.605 0.848 -0.922", "B -0.364 -0.458 -2.404", "O -1.526 0.136 1.948", "O 0.061 0.559 -1.363", "F 0.935 0.749 2.617", "O -0.743 -2.114 0.559", "O -1.977 1.837 -0.226", "O 1.582 -1.783 2.171", "H 1.379 1.364 1.315", "H 2.311 -0.446 -0.717", "H 2.310 1.626 -1.975", "H 0.287 -0.321 -3.456", "H -0.167 -1.620 -1.988", "H -1.573 -0.312 -2.636", "H -0.615 0.409 2.239", "H -1.225 1.388 -0.703", "H -1.090 -1.302 1.008", "H -0.565 -1.841 -0.363", "H -2.772 1.596 -0.723", "H -1.764 0.773 1.236", "H 1.394 -0.833 2.382", "H 0.847 -2.024 1.569"]}, "run_times": ["search by a learned potential (OrbMol-v2) plus a model of solvation, 4 runs (14 to 23 atoms): 145 to 1,143 s each on 16 vCPUs (AMD EPYC, Intel Xeon).", "convergence of saddles, with the descents to their ends, by B3LYP-D4 in C-PCM water, in PySCF, 6 runs (23 atoms): 571 to 1,711 s each on 8 vCPUs (AMD EPYC, Intel Xeon).", "relaxation of the lowest candidates by B3LYP-D4 in C-PCM water, in PySCF, 3 runs (23 atoms): 221 to 252 s each on 8 vCPUs (AMD EPYC).", "search by a learned potential (OrbMol-v2) plus a model of solvation (23 atoms): 205 s on 32 vCPUs (AMD EPYC).", "vibrations by B3LYP-D4 in C-PCM water, in PySCF, 4 runs (23 atoms): 373 to 498 s each on 16 vCPUs (AMD EPYC, Intel Xeon).", "def2-TZVPD single points in PySCF, in four functionals in SMD water, and in ωB97M-V also in C-PCM and a vacuum, 10 runs (3 to 23 atoms): 18 to 771 s each on 4 vCPUs (AMD EPYC, Intel Xeon).", "search by a learned potential (OrbMol-v2) plus a model of solvation, 4 runs (3 to 10 atoms): 10 to 190 s each on 4 vCPUs (AMD EPYC, Intel Xeon).", "relaxation of the lowest candidates by B3LYP-D4 in C-PCM water, in PySCF, 5 runs (3 to 14 atoms): 17 to 152 s each on 4 vCPUs (AMD EPYC).", "vibrations by B3LYP-D4 in C-PCM water, in PySCF, 5 runs (3 to 14 atoms): 7 to 247 s each on 4 vCPUs (AMD EPYC)."]}